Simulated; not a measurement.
{"formula": "Ba2Rh2Ge", "space_group": "C2/c", "property": "relaxed structure and formation energy", "method": {"name": "r²SCAN", "program": "dft", "known_error": "On alloys and other crystals with few anions or none in our tests, it missed measured formation enthalpies by 0.05 eV per atom and volumes by 1.5% on average. Its competing phases and elements may have used any of our builds. Put on one zero, their energies agreed within 0.13 meV per atom in nine of ten, but about one magnetic run in fifty ended in another state."}, "notes": ["A learned potential took the relaxation's first steps, and DFT finished it. No distortion of lower symmetry was looked for, except any that an order of spins or orbitals brings, so the crystal may be unstable against one.", "The hull is built from a list of measured and predicted phases of these elements, in the same method. Most of those were relaxed by a learned potential and then loosely by DFT, which in a few left the potential's cell as it was.", "In our tests the cohesive energies of 22 transition metals missed by 0.4 eV per atom on average, and a compound carries its elements' errors in proportion.", "The states at the Fermi level are averaged over about 0.1 eV.", "The formation energy is relative to bcc Ba, fcc Rh and diamond Ge.", "Our list of phases has no other structure of this formula, so none was compared."], "values": {"formation_energy_eV_per_atom": -0.497, "energy_above_hull_meV_per_atom": 53, "cohesive_energy_eV_per_atom": 4.26, "band_gap_eV": 0.0, "states_at_fermi_level_per_eV_per_atom": 0.68, "unenhanced_sommerfeld_coefficient_mJ_per_K2_per_mol_of_atoms": 1.61, "density_g_per_cm3": 7.32, "volume_Å3_per_atom": 25.1, "magnetic_order": "none", "dimensions_of_bonding": 3, "is_polar": false, "nearest_neighbours_Å": {"Rh–Ge": 2.5, "Ba–Rh": 3.22}, "neighbours": {"Ba": "6 Rh at 3.22 to 3.35 Å, 4 Ge at 3.45 to 3.84 Å and 5 Ba (1 at 3.81, 2 at 3.84 and 2 at 3.88 Å)", "Rh": "2 Ge at 2.50 and 2.51 Å (110° apart), 2 Rh at 2.88 and 3.23 Å and 6 Ba at 3.22 to 3.35 Å", "Ge": "4 Rh (2 at 2.50 and 2 at 2.51 Å) and 8 Ba at 3.45 to 3.84 Å"}, "lowest_mixture_of_other_formulas": [{"formula": "BaRhGe", "space_group": "P4/nmm", "share_of_atoms": 0.6, "formation_energy_eV_per_atom": -0.769, "structure_is_from": "OQMD"}, {"formula": "BaRh", "space_group": "R-3m", "share_of_atoms": 0.4, "formation_energy_eV_per_atom": -0.223, "structure_is_from": "Alexandria"}], "energy_above_that_mixture_meV_per_atom": 53}, "structure": {"cell": {"a": 10.53, "b": 6.186, "c": 7.899, "beta": 102.65}, "sites": [["Ba", "8f", 0.1503, 0.1257, 0.1499], ["Rh", "8f", 0.1177, 0.378, 0.5076], ["Ge", "4e", 0, 0.5885, 0.25]], "relaxed_in": "r²SCAN", "before_relaxation": {"source": "a calculated one from the Alexandria database", "space_group": "C2/c", "cell": {"a": 10.675, "b": 6.271, "c": 7.898, "beta": 101.71}, "sites": [["Ba", "8f", 0.1502, 0.1244, 0.1496], ["Rh", "8f", 0.1196, 0.3786, 0.5067], ["Ge", "4e", 0, 0.5879, 0.25]]}}, "notes_on_the_results": {"notes": ["No lower state came from starting with parallel or opposed spins."]}, "run_times": {"relaxation_and_ground_state": ["The learned potential PET-MAD, first guess at the structure, which DFT may not use (10 atoms): 12 s on 4 vCPUs (AMD EPYC).", "r²SCAN single point, 2 runs (10 atoms): 18 s (36 k-points, spin-polarised) and 18 s (144 k-points, light settings) on 4 vCPUs (Intel Xeon).", "r²SCAN single point, 9 runs: from 10 s (10 atoms, 384 k-points) to 24 s (20 atoms, 72 k-points, spin-polarised, light settings) on 16 vCPUs (Intel Xeon), summing to 2.2 min.", "r²SCAN relaxation (10 atoms, 144 k-points, 6 steps): 16 s on 16 vCPUs (Intel Xeon).", "r²SCAN single point with band energies (10 atoms, 192 k-points, bands at 283 k-points): 25 s on 16 vCPUs (Intel Xeon).", "Together these used 49 vCPU-minutes."]}}